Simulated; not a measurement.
{"material": "amorphous Si₆₃Al₃₇ oxynitride with 43% N", "family": "silicate glasses and oxynitrides", "design": {"base": "Si", "second": "Al", "second_percent": 37, "third": null, "third_percent": 0, "fourth": null, "fourth_percent": 0, "nitrogen": 43}, "nominal_atomic_percent": {"Al": 14.84, "N": 25.76, "O": 34.14, "Si": 25.26}, "method": "One cell of this glass, which learned potentials quenched from the melt and DFT then relaxed. One cell's values scatter about the glass's. Springs kept the hot anions from pairing. So fast a quench leaves more disorder than a real glass has, and the composition may really crystallise or unmix. VASP then calculated the cells in r²SCAN+rVV10 at one k-point, without spin. A cell counts as relaxed if no force is over 0.15 eV/Å. A learned potential proposes how the ions follow a strain or a field, and directions in which it slides are pinned. That can leave one cell's modulus a fifth too high. The moduli are Voigt's averages, an upper bound. Neighbours are counted within 1.32 times the cation's usual distance to its three nearest anions, and their means are over the cations. The mean bond length averages each kind of bond's median. The formation energy is from the elements' crystals and molecules, whose runs had their own cutoff and k-meshes, with no correction. The electrons' responses are plain r²SCAN's. The spectrum is of independent electrons on a finer mesh, with the empty bands raised by HSE06's shift. Tauc's line is fitted where α is 30,000 to 200,000 per cm, and no gap is given where it ends well below the cells' lowest transitions. The index is at 633 nm, from ε∞ in a finite field, with that spectrum's dispersion.", "check_against_measurements": {"summary": "Against measurements on dense films and bulk glasses of oxides and oxynitrides, this method's mean error, and its root-mean-square error in a change, were: density 1% low and 5% (45 cases); Young's modulus 18% low and 21% (29 cases); index 1% high and 3% (34 cases); dielectric constant κ 3% low and 37% (76 cases); Tauc gap 13% low and 23% (31 cases, and 1 with no value). Over amorphous materials of all sorts, they were 1% high and 2% for 50 bond lengths, and 1% high and 13% for 53 coordination numbers. No formation energy or thermal conductivity was compared.", "properties": {"density": {"bar": "met", "least_change_taken_as_resolved": "12%"}, "Young's modulus": {"bar": "missed, with an error in a change of 21% (23% among films), against a bar of 11% and 64% for predicting no change", "least_change_taken_as_resolved": "26%"}, "refractive index": {"bar": "missed, with an error in a change of 4.1% among films, against a bar of 3.5% and 19% for predicting no change", "least_change_taken_as_resolved": "7%"}, "dielectric constant κ": {"bar": "missed, with an error in a change of 37% (45% among films), against a bar of 15% and 90% for predicting no change", "least_change_taken_as_resolved": "45%"}, "Tauc gap": {"bar": "missed, with an error in a change of 23%, against a bar of 9% and 39% for predicting no change", "least_change_taken_as_resolved": "26%"}, "mean bond length": {"bar": "missed, with an error in a change of 2.7% among films, against a bar of 2% and 22% for predicting no change", "least_change_taken_as_resolved": "4%"}, "mean coordination number": {"bar": "missed, with an error in a change of 13% (15% among films), against a bar of 10% and 69% for predicting no change", "least_change_taken_as_resolved": "17%"}}}, "atoms_in_the_cell": {"Al": 15, "N": 27, "O": 36, "Si": 27}, "density_g_per_cm3": 2.884, "youngs_modulus_gpa": 170.33, "mean_coordination": 4.143, "mean_bond_length_angstrom": 1.747, "formation_energy_ev_per_atom": -2.136, "static_dielectric_constant": 7.506, "refractive_index": 1.786, "tauc_gap_ev": 5.069, "bulk_modulus_gpa": 119.961, "shear_modulus_gpa": 67.412, "electronic_dielectric_constant": 3.121, "hse06_gap_between_levels_at_gamma_ev": 4.033, "failures": [], "structure_from_the_learned_potential": {"cubic_cell_side_angstrom": 10.683, "positions_angstrom": {"Al": [[6.26, 5.372, 2.529], [5.885, 5.124, 10.003], [1.107, 9.313, 9.757], [8.084, 6.273, 6.241], [6.175, 1.133, 0.859], [0.155, 3.383, 3.084], [9.457, 5.502, 9.454], [2.375, 0.18, 6.742], [4.639, 0.141, 8.74], [4.861, 3.63, 4.825], [2.457, 9.925, 3.364], [0.902, 3.889, 0.492], [8.666, 0.5, 0.223], [3.898, 5.477, 1.09], [8.265, 3.301, 10.055]], "N": [[9.176, 4.199, 3.435], [0.682, 9.679, 2.836], [8.188, 4.421, 6.0], [4.682, 2.133, 0.752], [5.481, 0.61, 2.515], [10.632, 6.727, 2.727], [3.954, 8.928, 3.026], [8.417, 6.934, 4.438], [4.516, 7.811, 5.348], [10.345, 8.841, 8.692], [8.889, 8.444, 2.007], [4.004, 10.145, 7.211], [4.512, 4.934, 6.136], [2.467, 6.548, 1.336], [1.301, 0.101, 8.279], [9.727, 0.498, 1.702], [8.012, 2.788, 8.285], [4.909, 9.09, 9.631], [4.766, 4.026, 9.025], [7.476, 0.485, 6.584], [10.175, 4.445, 8.016], [8.78, 9.89, 4.295], [9.033, 0.479, 9.068], [2.397, 6.598, 4.058], [3.441, 1.56, 9.178], [0.926, 5.502, 9.896], [1.354, 0.219, 0.049]], "O": [[6.503, 6.721, 6.802], [4.074, 2.959, 3.388], [0.639, 8.175, 0.515], [5.513, 10.371, 4.896], [2.42, 7.918, 9.592], [4.807, 6.292, 2.841], [6.593, 8.699, 3.219], [7.558, 8.7, 9.025], [1.133, 2.822, 9.518], [2.954, 3.986, 0.318], [1.083, 4.601, 2.19], [0.962, 3.532, 4.599], [4.572, 6.441, 10.292], [10.124, 10.552, 6.52], [6.233, 0.831, 8.966], [6.427, 4.306, 3.932], [9.196, 6.896, 10.515], [2.344, 4.408, 7.733], [2.719, 9.96, 5.139], [7.582, 4.951, 9.826], [1.849, 1.657, 6.094], [7.896, 5.997, 2.042], [8.877, 6.584, 7.929], [5.319, 2.217, 5.777], [10.612, 1.312, 4.096], [7.539, 2.051, 4.45], [9.75, 3.989, 0.037], [8.477, 8.629, 6.672], [6.699, 7.67, 0.506], [0.761, 2.394, 1.624], [5.58, 4.752, 1.044], [9.95, 2.395, 6.359], [4.107, 6.683, 7.899], [2.653, 0.822, 2.505], [7.666, 2.011, 0.433], [7.058, 10.253, 0.404]], "Si": [[7.648, 1.16, 8.205], [3.838, 7.334, 3.769], [0.799, 0.751, 1.517], [1.82, 1.26, 9.436], [9.067, 3.521, 7.163], [5.399, 9.791, 3.215], [4.252, 9.463, 5.734], [10.294, 10.464, 8.146], [4.07, 7.657, 9.318], [8.868, 8.17, 8.236], [0.552, 2.234, 5.408], [4.989, 6.575, 6.402], [10.605, 8.286, 2.044], [9.943, 0.022, 3.321], [1.567, 6.092, 2.749], [8.19, 7.264, 0.977], [8.147, 8.435, 3.602], [6.466, 1.191, 5.399], [4.13, 1.719, 2.336], [6.505, 8.965, 10.197], [7.919, 3.681, 4.504], [3.961, 2.919, 10.13], [3.929, 4.68, 7.708], [1.576, 6.831, 10.664], [8.67, 10.083, 5.989], [9.196, 5.907, 3.287], [1.0, 4.324, 8.621]]}}, "structure_relaxed_by_dft": {"cubic_cell_side_angstrom": 10.682, "positions_angstrom": {"Al": [[6.274, 5.363, 2.487], [5.883, 5.139, 9.947], [1.092, 9.297, 9.743], [8.076, 6.273, 6.241], [6.207, 1.143, 0.93], [0.153, 3.345, 3.089], [9.46, 5.513, 9.436], [2.355, 0.128, 6.736], [4.636, 0.134, 8.757], [4.904, 3.695, 4.797], [2.482, 9.979, 3.372], [0.906, 3.869, 0.5], [8.617, 0.507, 0.169], [3.926, 5.493, 1.078], [8.263, 3.328, 10.051]], "N": [[9.188, 4.197, 3.413], [0.678, 9.784, 2.769], [8.212, 4.425, 5.992], [4.706, 2.101, 0.788], [5.582, 0.656, 2.604], [10.672, 6.748, 2.761], [3.958, 8.94, 3.022], [8.43, 6.933, 4.446], [4.55, 7.788, 5.328], [10.322, 8.84, 8.69], [8.896, 8.433, 2.015], [3.989, 10.131, 7.229], [4.499, 4.925, 6.167], [2.473, 6.539, 1.334], [1.288, 0.097, 8.278], [9.611, 0.495, 1.69], [8.015, 2.809, 8.277], [4.887, 9.138, 9.71], [4.797, 3.945, 9.019], [7.463, 0.515, 6.552], [10.189, 4.455, 8.009], [8.771, 9.881, 4.299], [9.006, 0.476, 9.034], [2.463, 6.526, 4.05], [3.429, 1.55, 9.21], [0.963, 5.492, 9.875], [1.319, 0.198, 0.051]], "O": [[6.49, 6.657, 6.829], [4.146, 3.07, 3.352], [0.635, 8.165, 0.521], [5.483, 10.367, 4.927], [2.412, 7.942, 9.616], [4.831, 6.305, 2.782], [6.59, 8.701, 3.241], [7.532, 8.679, 9.049], [1.115, 2.801, 9.545], [2.967, 3.972, 0.33], [1.07, 4.577, 2.187], [0.971, 3.532, 4.603], [4.563, 6.435, 10.233], [10.108, 10.538, 6.509], [6.221, 0.841, 8.925], [6.457, 4.364, 3.937], [9.204, 6.898, 10.504], [2.36, 4.244, 7.723], [2.69, 9.886, 5.156], [7.588, 4.975, 9.791], [1.845, 1.594, 6.044], [7.915, 6.0, 2.042], [8.881, 6.581, 7.916], [5.306, 2.258, 5.754], [10.532, 1.373, 4.071], [7.536, 2.079, 4.435], [9.752, 4.006, 0.04], [8.429, 8.642, 6.688], [6.696, 7.669, 0.528], [0.741, 2.336, 1.639], [5.599, 4.753, 0.993], [9.97, 2.392, 6.385], [4.1, 6.962, 7.857], [2.799, 0.87, 2.641], [7.653, 2.034, 0.403], [7.042, 10.267, 0.414]], "Si": [[7.63, 1.186, 8.179], [3.871, 7.334, 3.749], [0.642, 0.695, 1.467], [1.807, 1.245, 9.448], [9.074, 3.533, 7.162], [5.404, 9.806, 3.237], [4.241, 9.424, 5.758], [10.28, 10.458, 8.135], [4.069, 7.714, 9.307], [8.842, 8.165, 8.244], [0.55, 2.231, 5.406], [4.95, 6.591, 6.471], [10.612, 8.299, 2.048], [9.87, 0.061, 3.317], [1.592, 6.063, 2.748], [8.198, 7.262, 0.972], [8.141, 8.423, 3.604], [6.446, 1.213, 5.372], [4.195, 1.746, 2.398], [6.483, 8.971, 10.227], [7.938, 3.702, 4.495], [3.972, 2.882, 10.184], [3.956, 4.344, 7.638], [1.587, 6.826, 10.658], [8.641, 10.09, 5.99], [9.222, 5.91, 3.297], [1.006, 4.297, 8.621]]}}, "run_times": ["melt and quench on the learned potential PET-MAD-S 1.6 (with VASP's single points, to correct its pressure), 6 runs (97 to 105 atoms): 5,355 to 7,822 s each on 4 vCPUs (AMD EPYC).", "r²SCAN+rVV10 relaxation in VASP, 6 runs (97 to 105 atoms): 153 to 787 s each on 16 vCPUs (AMD EPYC, Intel Xeon).", "r²SCAN response to a field in VASP, 4 runs (97 to 105 atoms): 560 to 1,214 s each on 16 vCPUs (AMD EPYC).", "r²SCAN+rVV10 force constants in VASP, 4 runs (97 to 105 atoms): 320 to 620 s each on 16 vCPUs (AMD EPYC, Intel Xeon).", "r²SCAN+rVV10 elastic constants in VASP, 6 runs (97 to 105 atoms): 544 to 832 s each on 16 vCPUs (AMD EPYC, Intel Xeon).", "HSE06 levels in VASP, 4 runs (97 to 105 atoms): 96 to 132 s each on 16 vCPUs (AMD EPYC).", "r²SCAN optical spectrum in VASP, 4 runs (97 to 105 atoms): 319 to 466 s each on 16 vCPUs (AMD EPYC, Intel Xeon)."]}